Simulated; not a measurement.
{"formula": "KMgH3", "space_group": "Pm-3m", "property": "band gap", "method": {"name": "HSE06, without phonons or spin–orbit coupling, but for the values that name the coupling", "program": "dft", "known_error": "In our tests on 150 semiconductors to which it gave 1 to 4 eV, HSE06 missed the measured gap by 0.3 eV on average, and was up to about 1 eV too narrow in ionic ones."}, "caution": "The crystal's structure or ground state is in some doubt; see the notes after the results.", "values": {"band_gap_eV": 3.56, "gap_type": "indirect", "valence_top_at": "X", "conduction_bottom_at": "R", "least_direct_gap_eV": 5.86, "least_direct_gap_at": "R", "band_gap_with_spin_orbit_eV": 3.56}, "structure": {"cell": {"a": 3.992}, "sites": [["K", "1a", 0, 0, 0], ["Mg", "1b", 0.5, 0.5, 0.5], ["H", "3c", 0, 0.5, 0.5]], "relaxed_in": "r²SCAN", "starting_structure": "a measured one from the Crystallography Open Database"}, "ground_state": {"method": "r²SCAN", "program": "dft", "energy_above_hull_meV_per_atom": 0, "band_gap_eV": 3.2, "magnetic_order": "none"}, "notes_on_the_results": {"notes": ["Spin–orbit coupling doesn't change the gap in r²SCAN on this structure, and so is taken not to change HSE06's.", "The remaining notes are on the crystal's structure and ground state.", "Learned potentials relaxed some other structures of this formula and put them higher, and DFT didn't calculate them, so one may still be lower."]}, "run_times": {"this_property": ["HSE06 single point with band energies (5 atoms, 5×5×5 k-mesh, bands at 2 k-points): 4 s on 16 vCPUs (AMD EPYC).", "r²SCAN+SOC single point with band energies (5 atoms, 128 k-points, with a search for the band edges over many further k-points): 5 s on 4 vCPUs (AMD EPYC).", "Together these used 84 vCPU-seconds.", "Of these, the runs added for a study of the band edges with spin–orbit coupling (methods run: r²SCAN+SOC) used 20 vCPU-seconds.", "A calculation may also rest on runs that weren't added for it."]}}